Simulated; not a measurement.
{"formula": "Ba3Te2Se", "space_group": "P-3m1", "property": "refractive index and optical absorption", "method": {"name": "r²SCAN+rVV10 by independent particles, moved to HSE06's gap, without excitons, local fields, phonons or spin–orbit coupling", "program": "dft", "known_error": "In our tests on 54 crystals with direct gaps over 1.2 eV, it missed the refractive index measured below the gap by 3% on average, while Abbe numbers were about a quarter too high, and absorption near the edge was often only half the measured."}, "notes": ["The onsets share the error of HSE06's gap. In our tests on 150 semiconductors to which it gave 1 to 4 eV, HSE06 missed the measured gap by 0.3 eV on average, and was up to about 1 eV too narrow in ionic ones.", "The remaining notes are on the crystal's structure and ground state.", "The gap in r²SCAN+rVV10 is typically 20 to 30% too narrow, by our tests.", "With spin–orbit coupling a gap in r²SCAN+rVV10 is usually too narrow, so it needn't be nearer the real one than the gap without."], "caution": "Some of these results are doubtful; see the notes after them.", "values": {"refractive_index_at_long_wavelengths": 2.29, "electronic_permittivity": 5.24, "refractive_index_at_589_nm": 2.48, "birefringence_at_long_wavelengths": 0.005, "birefringence_at_589_nm": 0.001, "abbe_number": null, "onset_of_direct_absorption_at_1_per_μm_eV": 2.72, "onset_above_band_gap_eV": 0.38, "onset_of_direct_absorption_at_10_per_μm_eV": 2.95, "direct_absorption_at_589_nm_per_μm": 0, "efficiency_of_an_ideal_solar_cell_0.5_μm_thick_by_direct_absorption_percent": 7.0}, "structure": {"cell": {"a": 4.859, "c": 11.935}, "sites": [["Ba", "1a", 0, 0, 0], ["Ba", "2d", "1/3", "2/3", 0.3464], ["Te", "2d", "1/3", "2/3", 0.8269], ["Se", "1b", 0, 0, 0.5]], "relaxed_in": "r²SCAN+rVV10", "starting_structure": "a calculated one from the Open Quantum Materials Database"}, "ground_state": {"method": "r²SCAN+rVV10", "program": "dft", "energy_above_hull_meV_per_atom": 11, "magnetic_order": "none"}, "notes_on_the_results": {"notes": ["Every transition is moved up by 0.45 eV, which makes the least direct gap 2.71 eV, as in HSE06. The band gap in HSE06 is 2.34 eV, and without phonons nothing is absorbed between the two.", "The transition across r²SCAN+rVV10's least direct gap, at M, is allowed: its Kane energy 2|p|²/m is 1.43 eV, as a mean over polarisations (2.1 across c and 0.00 along c). Another strong transition lies only 0.08 eV higher, and isn't counted.", "The polarisations' onsets lie close together: their spread, from where one reaches 1 per μm to where all do, is 0.08 eV.", "Up to 10 eV, the mean ε₂, smoothed, has peaks of 8.1 at 6.1 eV and 2.2 at 9.6 eV.", "The mean index rises by 0.2148 from 656 to 486 nm, for an Abbe number of 6.9, which doesn't count, since the crystal absorbs at or near those wavelengths.", "Sunlight (AM1.5G) offers 8.4 mA/cm² above the band gap of 2.34 eV, of which a film 500 nm thick on a mirror, with no reflection at its front, absorbs 3.8 by direct transitions. With only the radiative loss of a perfect absorber with that gap, a film's efficiency would be 7.0%. With so indirect a gap a real film also absorbs with a phonon's help, as silicon does, and could be far more efficient.", "Spin–orbit coupling, which is left out, narrows the least direct gap by 0.23 eV, and may move the onsets by as much."]}, "run_times": {"this_property": ["HSE06 single point with band energies (6 atoms, 50 k-points, bands at 2 k-points): 16 s on 16 vCPUs (AMD EPYC).", "r²SCAN+rVV10 single point with independent-particle optics, 2 runs (6 atoms, 72 k-points): 16 s (1 k-point for the optics, 29 empty bands) and 5.6 min (57 empty bands) on 4 vCPUs (AMD EPYC).", "Together these used 28 vCPU-minutes."]}}